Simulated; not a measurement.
{"formula": "Ba2CuMnAl2F14", "space_group": "C2/c", "property": "electric field gradients and quadrupole couplings", "method": {"name": "r²SCAN+U (U = 1.7 eV on Mn)", "program": "dft", "known_error": "In our tests on 74 crystals, none a known magnet or with a U, 83 quadrupole couplings lay typically 10% from the measured ones, but small ones can be far off, and in four salts with nearly degenerate d orbitals Fe's Mössbauer splittings were mostly 1.6 to 3 times too large."}, "notes": ["The gradients are for atoms at rest. Vzz is the tensor's principal value of largest size. A coupling is the size of eQVzz/h, for the isotope's tabulated quadrupole moment Q (Stone, IAEA, INDC(NDS)-0833, 2021). A site's number counts its element's sites in the structure's order.", "The gradients are those of the magnetic state, whose order, uneven filling of the orbitals or slight distortion can give a site a gradient or an asymmetry that the structure's symmetry forbids. Where it makes a site's atoms differ, the largest is given. An NQR line leaves out the hyperfine field of that order, which would split it.", "The remaining notes are on the crystal's structure and ground state.", "r²SCAN+U can choose the wrong magnetic order, or give one to a crystal that really has none."], "caution": "Some of these results are doubtful; see the notes after them.", "structure": {"cell": {"a": 13.67, "b": 5.186, "c": 14.303, "beta": 91.98}, "sites": [["Ba", "8f", 0.1895, 0.4424, 0.1204], ["Cu", "4a", 0, 0, 0], ["Mn", "4e", 0, 0.9279, 0.25], ["Al", "8f", 0.1185, 0.4865, 0.3743], ["F", "8f", 0.0036, 0.4226, 0.6567], ["F", "8f", 0.0567, 0.0475, 0.1211], ["F", "8f", 0.0821, 0.3027, 0.4757], ["F", "8f", 0.116, 0.2131, 0.2965], ["F", "8f", 0.131, 0.2329, 0.9518], ["F", "8f", 0.1581, 0.3029, 0.7797], ["F", "8f", 0.244, 0.4225, 0.4063]], "relaxed_in": "r²SCAN+U (U = 1.7 eV on Mn)", "starting_structure": "a calculated one from the Materials Project"}, "values": {"sites": {"Ba": {"Vzz_1e21_V_per_m2": 4.32, "asymmetry": 0.86, "isotope": "137Ba", "quadrupole_coupling_size_MHz": 24.7, "highest_NQR_line_MHz": 13.8}, "Cu": {"Vzz_1e21_V_per_m2": -20.8, "asymmetry": 0.62, "Vzz_axis": "at 89° to its shortest bond (to F)", "isotope": "63Cu", "quadrupole_coupling_size_MHz": 111, "highest_NQR_line_MHz": 58.9}, "Mn": {"Vzz_1e21_V_per_m2": 3.98, "asymmetry": 0.98, "isotope": "55Mn", "quadrupole_coupling_size_MHz": 31.8, "highest_NQR_line_MHz": 8.43}, "Al": {"Vzz_1e21_V_per_m2": -0.94, "asymmetry": 0.65, "isotope": "27Al", "quadrupole_coupling_size_MHz": 3.33, "highest_NQR_line_MHz": 0.933}, "F1": {"Vzz_1e21_V_per_m2": -6.01, "asymmetry": 0.99}, "F2": {"Vzz_1e21_V_per_m2": 10.0, "asymmetry": 0.52}, "F3": {"Vzz_1e21_V_per_m2": 9.44, "asymmetry": 0.5}, "F4": {"Vzz_1e21_V_per_m2": 6.49, "asymmetry": 0.34}, "F5": {"Vzz_1e21_V_per_m2": 4.75, "asymmetry": 0.4}, "F6": {"Vzz_1e21_V_per_m2": 4.55, "asymmetry": 0.45}, "F7": {"Vzz_1e21_V_per_m2": 4.86, "asymmetry": 0.29}}}, "ground_state": {"method": "r²SCAN+U", "program": "dft", "energy_above_hull_meV_per_atom": 0, "magnetic_order": "ferrimagnetic", "kind_of_order_is_decided_in_this_method": false}, "notes_on_the_results": {"notes": ["By Löwdin's projections, Cu's d orbitals hold 9.19 electrons, and dxy + dx²−y² − (dxz + dyz)/2 − dz² is −0.71, with z along the axis of Vzz. These counts move charge from anions to cations, so they compare only between sites with like neighbours, and to about 0.03 electron. A positive imbalance makes Vzz more positive, but uneven p orbitals, which aren't counted, often outweigh it.", "Where the asymmetry is near 1, Vzz's sign and axis say little.", "The remaining notes are on the crystal's structure and ground state.", "The magnetic order is undecided, since the lowest states are too close to rank with confidence.", "The crystal has moments on Cu, which has no U, and in our tests on such compounds the gap in r²SCAN+U was typically a third of HSE06's."]}, "run_times": {"this_property": ["r²SCAN+U single point with electric field gradients (40 atoms, 80 k-points, spin-polarised): 71 s on 16 vCPUs (AMD EPYC).", "r²SCAN+U single point (40 atoms, 80 k-points, spin-polarised): 95 s on 16 vCPUs (AMD EPYC).", "Together these used 44 vCPU-minutes."]}}